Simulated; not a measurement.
{"formula": "Sr2EuI6", "space_group": "C2/m", "property": "refractive index and optical absorption", "method": {"name": "r²SCAN+rVV10 by independent particles, moved to HSE06's gap, without excitons, local fields, phonons or spin–orbit coupling", "program": "dft", "known_error": "We have no test on magnets, and in our tests on 54 other crystals with direct gaps over 1.2 eV, it missed the refractive index measured below the gap by 3% on average."}, "notes": ["Spin–orbit coupling, which is left out, narrows the band gap by an estimated 0.26 eV, and may move the onsets by as much.", "The onsets share the error of HSE06's gap. In our tests on three rock-salt chalcogenides of divalent europium, HSE06's gap was 1 to 1.5 eV narrower than the measured one, and we have no test on its other compounds.", "Coordinates of k are in the reciprocal axes of the conventional cell.", "The remaining notes are on the crystal's structure and ground state.", "r²SCAN can make the volume of a compound of divalent Eu 5% too small.", "r²SCAN puts europium's filled 4f states too high, so the real gap may be much wider than r²SCAN's.", "With spin–orbit coupling a gap in r²SCAN+rVV10 is usually too narrow, so it needn't be nearer the real one than the gap without.", "r²SCAN+rVV10 can choose the wrong magnetic order, or give one to a crystal that really has none."], "caution": "Some of these results are doubtful; see the notes after them.", "structure": {"cell": {"a": 19.487, "b": 4.726, "c": 8.846, "beta": 97.41}, "sites": [["Sr", "4i", 0.3337, 0, 0.6685], ["Eu", "2a", 0, 0, 0], ["I", "4i", 0.1675, 0, 0.075], ["I", "4i", 0.1645, 0, 0.5876], ["I", "4i", 0.5028, 0, 0.7483]], "relaxed_in": "r²SCAN+rVV10", "starting_structure": "a guess, made by putting other elements into another crystal's structure, and relaxing or resizing it with learned potentials"}, "values": {"refractive_index_at_long_wavelengths": 1.81, "electronic_permittivity": 3.27, "refractive_index_at_589_nm": 1.85, "refractive_index_at_589_nm_by_polarisation": {"at 38° from c": 1.83, "at 45° from a": 1.85, "along b": 1.86}, "birefringence_at_long_wavelengths": 0.026, "birefringence_at_589_nm": 0.033, "abbe_number": 28, "onset_of_direct_absorption_at_1_per_μm_eV": 3.36, "onset_above_band_gap_eV": 0.08, "onset_of_direct_absorption_at_10_per_μm_eV": 6.74, "direct_absorption_at_589_nm_per_μm": 0, "efficiency_of_an_ideal_solar_cell_0.5_μm_thick_by_direct_absorption_percent": 1.9}, "ground_state": {"method": "r²SCAN+rVV10", "program": "dft", "energy_above_hull_meV_per_atom": 14, "magnetic_order": "ferromagnetic", "kind_of_order_is_decided_in_this_method": false}, "notes_on_the_results": {"notes": ["Every transition is moved up by 2.04 eV, which makes the least direct gap 3.30 eV, as in HSE06. That is also its band gap, to within 0.02 eV.", "The transition across r²SCAN+rVV10's least direct gap, at the zone-boundary point k = (1, 0, 0), is weak: its Kane energy 2|p|²/m is 0.15 eV, as a mean over polarisations. That is summed over the 2 transitions within about 0.03 eV of the lowest. No transition at that point up to 3.0 eV higher has a mean Kane energy of 1 eV.", "Some polarisation reaches 1 per μm at 3.31 eV, and at 3.45 eV all of them do, a spread of 0.14 eV. The first polarisation lies along b and the last at 19° from a, 90° apart.", "Up to 10 eV, the mean ε₂, smoothed by 0.1 eV, has peaks of 0.37 at 3.6 eV, 4.9 at 7.4 eV and 7.0 at 9.4 eV.", "The shift exceeds the gap that it corrects, so the strength of the absorption near the edge is uncertain. Where that absorption is strong, the index is uncertain too, even at long wavelengths. In a magnet one shift for all transitions is crude, and those within an ion's own shell, which colour many such crystals, are missing. Local fields would lower the index and the absorption most for light polarised perpendicular to its layers. In our tests on four layered semiconductors, that index less the one within the layers was 0.2 to 0.6 too high, so a large birefringence may be half the real one, and a small one many times too small or of the wrong sign. If p, d or f levels of I form a band edge, spin–orbit coupling mixes them, which can brighten a weak or forbidden transition, though not one that parity forbids, and can shrink the spread between polarisations. r²SCAN+rVV10 misplaces the f levels of Eu, so the transitions from or to them are unreliable.", "The remaining notes are on the crystal's structure and ground state.", "Learned potentials relaxed some other structures of this formula and put them higher, and DFT didn't calculate them, so one may still be lower.", "The magnetic order is undecided, since the lowest states are too close to rank with confidence.", "The gap depends on the order: in r²SCAN+rVV10 and on the same k-points, another state, with opposed spins and no net moment, has a gap that is 0.08 eV wider."]}, "run_times": {"this_property": ["HSE06 single point with band energies (9 atoms, 25 k-points, bands at 6 k-points, spin-polarised): 1.8 min on 16 vCPUs (Intel Xeon).", "r²SCAN+rVV10 single point with independent-particle optics (9 atoms, 256 k-points, 162 bands, k·p interpolation between the k-points, spin-polarised): 99 s on 16 vCPUs (Intel Xeon).", "r²SCAN+rVV10 single point with independent-particle optics (9 atoms, 256 k-points, 1 k-point for the optics, 40 empty bands, spin-polarised): 2.9 min on 16 vCPUs (Intel Xeon).", "Together these used 1.7 vCPU-hours."]}}